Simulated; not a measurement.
{"material": "amorphous SiO₂/largely crystalline HfO₂ with an oxide layer of 50% B and 50% In", "family": "dipole layers between amorphous silica and largely crystalline hafnia", "design": {"dopant": "B", "codopant": "In", "share": 50}, "added_cations_1e14_per_cm2": {"B": 3.63, "In": 3.63}, "method": "Learned potentials made this structure. NEP89 quenched the two films, and PET-MAD relaxed them, and then, with every mass set to 25 u, melted the middle of the stack at 5000 K, held it at 3200 K for 4.5 ps, cooled it to 1400 K in 9 ps and then to 100 K, and relaxed it. r²SCAN at 500 eV (PAW, Γ point, dipole correction) then relaxed it for up to 12 steps, towards 0.12 eV/Å. Atoms tagged 0 stayed where the potentials put them, and those tagged 2 moved as one body. The undoped stacks' and crystalline oxides' values were calculated beforehand in the DFT code, with the same PAW files. A threshold shift is the vacuum step of a blank, which is the same stack with a layer of HfO₂, less this stack's.", "check_against_measurements": "This method missed its check: for six elements, differences between mean shifts were 0.32 V off, where 0.25 was allowed and predicting no change gives 0.44. That supports a large change's direction, and not its size. The other quantities are unchecked. No measured shift was compared for B. No measured shift was compared for In.", "limits": "There is no silicon channel, gate metal or fixed charge, and the layer was put at the interface by hand. The potentials have no explicit long-range electrostatics. PET-MAD's energies favour large dipoles more than r²SCAN's do, so it probably exaggerates differences between layers. The slab's free faces can set its gap. The melt's height is fixed by an assumed volume for each oxide, which the added thickness mostly repeats.", "note": "This is one small glass. Its step scatters from glass to glass by 0.6 to 1.2 V, depending on the layer, so only the mean of many is a prediction. A state's shares are as the DFT code divides it among the atoms, and another division would give other shares.", "zero_of_the_shifts": "The blank only adds HfO₂ to HfO₂, which should shift nothing, yet its vacuum step lies 0.26 ± 0.05 V from that of the stack with no layer, for an unknown cause. So the zero of these shifts is unsure by about that much, and those from the blank were mostly more negative than the measured ones. This layer's mean shift is negative from the blank and positive from the stack with no layer, so the calculation doesn't show which way it moves a threshold.", "threshold_shift_of_all_cells_V": {"mean": -0.071, "standard_error": 0.074, "cells": 126, "mean_from_the_stack_with_no_layer": 0.189}, "r2SCAN": {"vacuum_step_hafnia_less_silica_eV": -1.917, "slab_gap_eV": 3.254, "highest_filled_state_shares": {"O": 0.93, "Si": 0.0, "Hf": 0.01, "B": 0.03, "In": 0.03}, "lowest_empty_state_shares": {"O": 0.54, "Si": 0.02, "Hf": 0.04, "B": 0.01, "In": 0.39}, "threshold_shift_V": 0.324, "largest_force_left_eV_per_angstrom": 0.454, "dopants": {"B": {"effective_coordination_number": 3.14, "oxygen_bond_angstrom": 1.391, "share_of_its_oxygens_on_Si": 0.08, "share_of_its_oxygens_on_Hf": 0.67}, "In": {"effective_coordination_number": 3.98, "oxygen_bond_angstrom": 2.08, "share_of_its_oxygens_on_Si": 0.27, "share_of_its_oxygens_on_Hf": 0.53}}, "Si_O_Si_bridges": 46, "oxygens_on_one_Si": 4, "O_O_bonds": 0}, "structure_from_the_learned_potentials": {"cell_angstrom": [10.5, 10.5, 29.0], "elements": "O O O Si O O Si O O Si Si Si O O Si Si O Si O Si O Si Si Si O O Si O Si O O O Si Si O O Si O O Si O O Si O O O O O O O O O O Si O Si Si O O Si O O O O O O O O Si O O O O O O O Hf Hf Hf Hf Hf Hf O Hf O Hf O O O O Hf O Hf O O O Hf O O Hf O O O O O O Hf Hf O O O O Hf Hf O O O O O O O O O O Hf O O O O O Hf Hf Hf Hf O Hf O Hf O O O O O Hf O B O O In O In O In B B O O O O In O O O B", "tags": "10010000100000111011110111110010001010000100001011110011000110000111010121122221211111121222112222112211111121212121211121222121221122221212122111111111111111111111", "positions_angstrom": [[1.215, 10.407, 12.828], [1.394, 6.51, 7.545], [8.62, 4.161, 5.288], [0.314, 6.687, 11.21], [8.257, 10.079, 8.827], [5.277, 7.773, 5.759], [3.845, 8.242, 6.327], [9.301, 0.424, 6.726], [5.383, 8.146, 10.348], [4.896, 7.31, 9.038], [1.675, 0.043, 8.913], [8.517, 4.153, 8.415], [9.757, 8.275, 7.459], [2.667, 0.768, 7.876], [8.348, 10.162, 10.468], [6.914, 2.423, 11.208], [5.535, 2.372, 12.083], [6.628, 7.547, 6.613], [4.058, 6.107, 9.78], [2.57, 0.354, 12.042], [4.012, 2.221, 9.991], [6.5, 7.831, 11.497], [4.367, 3.67, 6.33], [4.66, 7.239, 13.704], [9.878, 10.107, 10.985], [0.065, 4.581, 16.23], [8.198, 5.174, 11.282], [0.377, 7.98, 12.176], [2.022, 5.938, 6.162], [6.277, 7.185, 8.18], [7.683, 8.856, 11.152], [3.202, 4.806, 6.196], [3.911, 0.792, 6.865], [8.727, 9.536, 7.377], [6.504, 2.699, 9.649], [3.847, 7.892, 7.931], [10.414, 9.526, 12.429], [3.892, 2.138, 5.907], [4.679, 3.568, 7.92], [0.535, 7.675, 8.265], [0.061, 2.708, 6.456], [7.037, 6.282, 11.506], [7.195, 4.681, 5.958], [7.486, 8.92, 6.545], [1.434, 8.998, 8.509], [0.747, 5.16, 5.445], [6.436, 0.235, 15.641], [3.81, 9.864, 6.085], [10.474, 7.133, 9.686], [7.675, 0.994, 11.148], [5.958, 8.018, 13.02], [2.816, 1.983, 12.264], [7.202, 4.192, 7.496], [10.064, 4.243, 6.107], [9.642, 5.7, 11.798], [3.339, 5.822, 11.236], [5.148, 2.332, 8.848], [7.341, 6.294, 5.897], [0.371, 0.977, 8.712], [4.029, 2.749, 11.526], [2.281, 0.055, 10.438], [2.702, 7.331, 5.573], [9.688, 4.899, 7.558], [8.979, 2.593, 8.532], [5.714, 4.137, 5.48], [1.725, 5.895, 11.136], [3.794, 4.332, 11.664], [8.322, 5.019, 9.701], [9.943, 1.676, 7.58], [3.748, 6.864, 12.4], [5.21, 1.019, 7.861], [3.878, 10.216, 12.725], [9.975, 0.826, 23.712], [2.064, 7.41, 17.703], [7.347, 2.196, 17.704], [1.226, 3.219, 21.697], [2.979, 4.636, 22.178], [1.226, 1.973, 23.284], [8.232, 7.218, 23.288], [9.761, 6.112, 17.656], [6.478, 4.637, 22.177], [8.169, 3.177, 19.536], [4.977, 5.786, 14.366], [8.24, 8.369, 19.529], [3.281, 0.836, 15.994], [3.046, 0.28, 17.945], [6.53, 7.157, 19.814], [8.237, 8.467, 21.705], [8.297, 4.617, 17.971], [1.228, 5.746, 21.897], [9.979, 9.882, 22.19], [1.23, 8.468, 21.704], [1.028, 3.161, 19.455], [1.028, 5.069, 18.335], [9.982, 8.514, 23.667], [2.977, 8.516, 23.66], [8.227, 1.971, 23.282], [2.976, 3.269, 23.653], [4.77, 6.936, 17.988], [6.468, 5.81, 18.252], [9.976, 3.267, 23.658], [4.727, 0.498, 21.894], [10.087, 9.589, 20.013], [10.094, 7.181, 19.335], [6.417, 9.655, 20.031], [3.009, 6.962, 19.964], [4.759, 8.275, 19.564], [3.179, 5.672, 18.296], [4.729, 5.75, 21.889], [1.057, 3.077, 14.629], [6.475, 3.267, 23.648], [4.832, 4.452, 18.14], [2.976, 9.884, 22.187], [6.375, 0.502, 18.382], [2.982, 6.073, 23.706], [4.432, 1.617, 18.466], [8.23, 0.494, 21.898], [9.903, 4.283, 20.126], [9.739, 1.99, 19.243], [2.962, 4.08, 19.902], [2.977, 0.828, 23.709], [6.458, 5.094, 16.083], [1.225, 0.496, 21.9], [4.725, 3.224, 21.694], [6.477, 9.885, 22.186], [0.018, 7.62, 16.482], [6.479, 6.074, 23.705], [8.19, 9.967, 18.254], [8.233, 3.219, 21.696], [8.23, 5.747, 21.894], [10.131, 0.336, 18.229], [4.892, 3.141, 19.632], [4.726, 1.974, 23.278], [4.73, 7.22, 23.284], [9.978, 6.072, 23.71], [9.979, 4.634, 22.182], [4.795, 9.649, 18.004], [1.229, 7.219, 23.289], [6.54, 1.857, 19.955], [6.48, 8.516, 23.658], [2.987, 9.573, 19.908], [4.728, 8.472, 21.702], [6.475, 0.827, 23.707], [1.399, 8.215, 19.665], [1.516, 3.011, 17.406], [5.364, 4.813, 15.22], [2.531, 4.91, 16.48], [9.738, 0.709, 16.388], [8.39, 0.01, 15.076], [7.785, 3.674, 11.803], [4.604, 10.193, 14.665], [6.523, 4.484, 19.988], [7.698, 3.43, 16.151], [1.089, 8.135, 17.086], [1.311, 4.374, 17.022], [1.559, 1.154, 18.989], [8.016, 7.166, 17.801], [4.866, 3.542, 15.237], [9.263, 9.61, 13.546], [2.899, 2.921, 15.525], [1.171, 9.442, 17.675], [4.111, 8.217, 14.841], [9.165, 3.231, 14.809], [10.447, 3.582, 15.165]]}, "structure_after_r2SCAN": {"cell_angstrom": [10.5, 10.5, 29.0], "elements": "O O O Si O O Si O O Si Si Si O O Si Si O Si O Si O Si Si Si O O Si O Si O O O Si Si O O Si O O Si O O Si O O O O O O O O O O Si O Si Si O O Si O O O O O O O O Si O O O O O O O Hf Hf Hf Hf Hf Hf O Hf O Hf O O O O Hf O Hf O O O Hf O O Hf O O O O O O Hf Hf O O O O Hf Hf O O O O O O O O O O Hf O O O O O Hf Hf Hf Hf O Hf O Hf O O O O O Hf O B O O In O In O In B B O O O O In O O O B", "tags": "10010000100000111011110111110010001010000100001011110011000110000111010121122221211111121222112222112211111121212121211121222121221122221212122111111111111111111111", "positions_angstrom": [[1.291, 10.281, 12.786], [1.394, 6.51, 7.545], [8.62, 4.161, 5.288], [0.399, 6.545, 11.118], [8.257, 10.079, 8.827], [5.277, 7.773, 5.759], [3.845, 8.242, 6.327], [9.301, 0.424, 6.726], [5.328, 8.144, 10.348], [4.896, 7.31, 9.038], [1.675, 0.043, 8.913], [8.517, 4.153, 8.415], [9.757, 8.275, 7.459], [2.667, 0.768, 7.876], [8.401, 10.167, 10.465], [7.014, 2.428, 11.157], [5.651, 2.236, 12.035], [6.628, 7.547, 6.613], [4.122, 6.014, 9.688], [2.628, 0.246, 11.985], [4.032, 2.168, 10.004], [6.45, 7.887, 11.497], [4.367, 3.67, 6.33], [4.444, 7.133, 13.527], [9.922, 9.889, 10.941], [0.094, 4.378, 15.499], [8.203, 5.23, 11.257], [0.691, 7.833, 12.049], [2.022, 5.938, 6.162], [6.277, 7.185, 8.18], [7.52, 9.04, 11.223], [3.202, 4.806, 6.196], [3.911, 0.792, 6.865], [8.727, 9.536, 7.377], [6.522, 2.684, 9.625], [3.847, 7.892, 7.931], [10.551, 9.308, 12.35], [3.892, 2.138, 5.907], [4.679, 3.568, 7.92], [0.535, 7.675, 8.265], [0.061, 2.708, 6.456], [7.101, 6.391, 11.497], [7.195, 4.681, 5.958], [7.486, 8.92, 6.545], [1.434, 8.998, 8.509], [0.747, 5.16, 5.445], [6.48, -0.09, 15.331], [3.81, 9.864, 6.085], [10.469, 7.073, 9.652], [7.923, 1.098, 11.106], [5.814, 7.976, 13.006], [3.001, 1.86, 12.383], [7.202, 4.192, 7.496], [10.064, 4.243, 6.107], [9.667, 5.683, 11.777], [3.335, 5.67, 11.081], [5.148, 2.332, 8.848], [7.341, 6.294, 5.897], [0.371, 0.977, 8.712], [4.148, 2.658, 11.534], [2.265, 0.108, 10.411], [2.702, 7.331, 5.573], [9.688, 4.899, 7.558], [8.979, 2.593, 8.532], [5.714, 4.137, 5.48], [1.721, 5.616, 10.931], [3.885, 4.241, 11.639], [8.303, 5.043, 9.683], [9.943, 1.676, 7.58], [3.626, 6.822, 12.168], [5.21, 1.019, 7.861], [3.99, 10.024, 12.395], [10.038, 0.552, 22.946], [2.156, 7.155, 16.948], [7.44, 1.941, 16.969], [1.289, 2.945, 20.93], [3.041, 4.362, 21.412], [1.288, 1.699, 22.518], [8.294, 6.944, 22.521], [9.82, 5.858, 16.883], [6.54, 4.363, 21.411], [8.232, 2.918, 18.774], [4.715, 5.663, 14.126], [8.312, 8.111, 18.744], [3.303, 0.667, 15.363], [3.094, 0.019, 17.246], [6.605, 6.903, 19.058], [8.3, 8.193, 20.939], [8.352, 4.365, 17.214], [1.29, 5.472, 21.131], [10.041, 9.608, 21.424], [1.292, 8.194, 20.938], [1.079, 2.942, 18.72], [1.093, 4.844, 17.587], [10.044, 8.24, 22.901], [3.04, 8.242, 22.894], [8.29, 1.697, 22.516], [3.038, 2.995, 22.887], [4.836, 6.662, 17.244], [6.542, 5.554, 17.509], [10.039, 2.993, 22.892], [4.789, 0.224, 21.128], [10.114, 9.32, 19.272], [10.148, 6.926, 18.576], [6.516, 9.393, 19.241], [3.072, 6.67, 19.204], [4.82, 7.995, 18.803], [3.242, 5.39, 17.505], [4.792, 5.476, 21.123], [1.014, 2.889, 13.866], [6.537, 2.994, 22.882], [4.914, 4.178, 17.371], [3.038, 9.61, 21.42], [6.418, 0.239, 17.601], [3.045, 5.8, 22.94], [4.514, 1.324, 17.764], [8.292, 0.22, 21.132], [9.954, 4.071, 19.354], [9.81, 1.716, 18.662], [3.032, 3.82, 19.136], [3.039, 0.554, 22.943], [6.52, 4.884, 15.356], [1.288, 0.222, 21.133], [4.787, 2.95, 20.928], [6.539, 9.611, 21.42], [0.096, 7.394, 15.748], [6.541, 5.8, 22.939], [8.297, 9.676, 17.39], [8.296, 2.945, 20.93], [8.292, 5.473, 21.128], [10.279, 0.135, 17.598], [4.967, 2.877, 18.872], [4.788, 1.7, 22.512], [4.793, 6.946, 22.518], [10.04, 5.798, 22.944], [10.041, 4.36, 21.416], [4.821, 9.366, 17.271], [1.292, 6.945, 22.522], [6.616, 1.609, 19.198], [6.542, 8.242, 22.892], [3.038, 9.288, 19.179], [4.791, 8.198, 20.936], [6.537, 0.553, 22.94], [1.474, 7.899, 18.908], [1.446, 2.734, 16.688], [5.338, 4.597, 14.66], [2.57, 4.555, 15.745], [9.886, 0.647, 15.797], [8.46, -0.41, 14.912], [7.722, 3.758, 11.781], [4.705, 9.918, 14.308], [6.591, 4.228, 19.235], [7.677, 3.17, 15.395], [1.182, 7.892, 16.339], [1.325, 4.088, 16.291], [1.653, 0.925, 18.319], [8.078, 6.92, 17.025], [4.917, 3.312, 14.551], [9.374, 9.159, 13.428], [2.891, 2.653, 14.637], [1.252, 9.19, 16.958], [3.801, 8.102, 14.611], [9.148, 3.075, 14.07], [10.424, 3.39, 14.426]]}, "run_times": ["melt and quench of 2 cells with the learned potential PET-MAD, 64 runs (164 atoms): 2,041 to 6,182 s each on 4 vCPUs (AMD EPYC, Intel Xeon).", "r²SCAN relaxation, 128 runs (164 atoms): 115 to 1,090 s each on 16 vCPUs (AMD EPYC, Intel Xeon).", "HSE06 single point, 4 runs (164 atoms): 442 to 849 s each on 16 vCPUs (AMD EPYC, Intel Xeon)."]}